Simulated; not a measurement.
{"formula": "WMo2Te2Se4", "space_group": "P3m1", "property": "Seebeck coefficient against doping and temperature", "of": {"carriers": "electrons"}, "method": {"name": "Boltzmann equation at a constant relaxation time, on HSE06's bands with spin–orbit coupling, as our own script fitted them to its levels and r²SCAN's", "program": "The DFT code and BoltzTraP2 26.3.1", "known_error": "In our tests on 16 doped crystals with gaps under 1 eV in r²SCAN, it missed 66 measured coefficients by 20 μV/K in the median, and nine in ten by under 70. Our checks add no k-points between the lines that a note describes, so a value can occasionally be off by several times what they show, above all where many bands cross near an edge, as in a supercell."}, "notes": ["Each mass is that of one parabolic band with as many electrons and the same conductivity or Seebeck coefficient. Those are of the electrons alone, and count the undoped crystal's own among them.", "While one sign of carrier conducts, the coefficient depends on how the relaxation time changes with energy, and not on its length. The second set of values has scattering in proportion to the density of states, which in doped crystals missed measurements by more, nearly always falling short, and sometimes had the wrong sign.", "Doping only moves the Fermi level in the static crystal's bands, which is crude at 10²¹ per cm³. Phonon drag and polarons are left out, and whether the crystal can be so doped or so heated isn't calculated.", "The remaining notes are on the crystal's structure and ground state.", "Without spin–orbit coupling, a narrow gap in r²SCAN+rVV10 of a compound of Sb, Te, Hg or Tl can be too wide as well as too narrow."], "caution": "Some of these results are doubtful; see the notes after them.", "structure": {"cell": {"a": 3.375, "c": 20.874}, "sites": [["W", "1a", 0, 0, 0], ["Mo", "1a", 0, 0, 0.3411], ["Mo", "1b", "1/3", "2/3", 0.67], ["Te", "1a", 0, 0, 0.5809], ["Te", "1a", 0, 0, 0.759], ["Se", "1b", "1/3", "2/3", 0.0785], ["Se", "1b", "1/3", "2/3", 0.2628], ["Se", "1b", "1/3", "2/3", 0.4194], ["Se", "1b", "1/3", "2/3", 0.9214]], "relaxed_in": "r²SCAN+rVV10", "starting_structure": "a calculated one from the Alexandria database"}, "values": {"net_doping_per_cm3": [1e+18, 1e+19, 1e+20, 1e+21], "seebeck_coefficient_microvolt_per_K": {"300 K": [-292, -113, -45, -52], "600 K": [-405, -222, -113, -81], "900 K": [-313, -314, -181, -104]}, "seebeck_coefficient_with_scattering_by_density_of_states_microvolt_per_K": {"300 K": [-257, -56, 51, 15], "600 K": [-334, -138, 16, 21], "900 K": [-333, -205, -35, 14]}, "seebeck_coefficient_by_axis_microvolt_per_K": {"a": {"300 K": [-292, -113, -44, -51], "600 K": [-405, -222, -113, -78], "900 K": [-311, -313, -178, -101]}, "c": {"300 K": [null, null, null, -86], "600 K": [null, null, null, -149], "900 K": [null, null, null, -202]}}, "conductivity_over_relaxation_time_1e18_per_ohm_m_s": {"300 K": [0.2, 1.6, 4.9, 32], "600 K": [0.11, 0.94, 4.8, 30], "900 K": [0.15, 0.62, 4.3, 27]}, "conductivity_over_relaxation_time_by_axis_1e18_per_ohm_m_s": {"a": {"300 K": [0.3, 2.4, 7.3, 46], "600 K": [0.16, 1.4, 7.2, 43], "900 K": [0.23, 0.93, 6.4, 39]}, "c": {"300 K": [null, null, null, 3.6], "600 K": [null, null, null, 2.9], "900 K": [null, null, null, 2.8]}}, "undoped_seebeck_coefficient_microvolt_per_K": {"600 K": -389, "900 K": -242}, "undoped_seebeck_coefficient_with_scattering_by_density_of_states_microvolt_per_K": {"600 K": -549, "900 K": -354}, "undoped_seebeck_coefficient_by_axis_microvolt_per_K": {"a": {"600 K": -389, "900 K": -240}, "c": {"600 K": null, "900 K": null}}, "undoped_conductivity_over_relaxation_time_1e18_per_ohm_m_s": {"600 K": 0.0094, "900 K": 0.12}, "undoped_conductivity_over_relaxation_time_by_axis_1e18_per_ohm_m_s": {"a": {"600 K": 0.014, "900 K": 0.18}, "c": {"600 K": null, "900 K": null}}, "undoped_carriers_of_each_sign_per_cm3": {"600 K": 7.3e+16, "900 K": 1.5e+18}, "fermi_level_above_the_conduction_band_bottom_eV": {"300 K": [-0.03, 0.05, 0.18, 0.45], "600 K": [-0.14, -0.01, 0.15, 0.43], "900 K": [-0.23, -0.1, 0.1, 0.4]}, "conductivity_mass_in_electron_masses": {"300 K": [0.14, 0.18, 0.58, 0.88], "600 K": [0.26, 0.3, 0.59, 0.95], "900 K": [0.44, 0.47, 0.66, 1.1]}, "seebeck_mass_in_electron_masses": {"300 K": [0.21, 0.19, 0.32, 1.8], "600 K": [0.26, 0.27, 0.45, 1.4], "900 K": [0.39, 0.41, 0.58, 1.3]}, "highest_power_factor_over_relaxation_time_1e10_W_per_m_K2_s": {"300 K": 8.7, "600 K": 19, "900 K": 29}, "doping_at_that_power_factor_per_cm3": {"300 K": 1e+21, "600 K": 1e+21, "900 K": 1e+21}, "seebeck_coefficient_at_that_power_factor_microvolt_per_K": {"300 K": -52, "600 K": -81, "900 K": -106}, "with_a_coefficient_of_at_least_100_microvolt_per_K": {"highest_power_factor_over_relaxation_time_1e10_W_per_m_K2_s": {"300 K": 2.3, "600 K": 11}, "doping_at_that_power_factor_per_cm3": {"300 K": 4e+18, "600 K": 3e+20}, "seebeck_coefficient_at_that_power_factor_microvolt_per_K": {"300 K": -172, "600 K": -100}}, "gap_of_these_bands_eV": 0.69}, "ground_state": {"method": "r²SCAN+rVV10", "program": "dft", "energy_above_hull_meV_per_atom": 39, "magnetic_order": "none"}, "notes_on_the_results": {"notes": ["The bands are r²SCAN's, corrected by a fit to HSE06's own levels at 35 k-points. Near the edges the fit misses a point that is left out of it by about 8 meV, on average.", "The bands have a gap of 0.69 eV. HSE06 was made self-consistent on a thin k-mesh, which can widen a narrow gap by about 0.05 eV.", "The sums count the calculated bands' states within 1.2 eV of the band edges, with BoltzTraP2's limit on the Fermi function's argument (fd._FD_XMAX) set to 60. For the second set, our script finds the mean squared velocity at each energy in bins of 0.005 meV, on up to eight randomly shifted k-meshes.", "BoltzTraP2 interpolated the bands from 467 k-points that symmetry leaves distinct, and misses further points near the edges by about 4 meV. The crystal's lattice planes lie up to 20.9 Å apart, so each k-point near a band edge was put on a line of 16 across the zone, at right angles to those planes. As a check, the sums were repeated with lines of half as many, and with a Fourier series that is smoother from one line to the next, each time with other random shifts. That changes the given tables of Seebeck coefficients and conductivities by 5% or less, with a coefficient's size taken as at least 86 μV/K and at most 500. Any that it changes by over 5%, or doesn't give, is null, as is an axis's coefficient wherever its conductivity is. So is any mass or power factor that rests on one, or itself changes by over 10%, or whose best doping isn't settled. The values along an axis are null wherever it conducts under 2% as well as the best, since the fit's errors of a few meV can exceed the bands' own dispersion along it.", "The undoped crystal's own electrons and holes change the coefficient by 10 μV/K or more up to 10¹⁸ per cm³ at 900 K, and the second set's often at heavier doping and lower temperature too. Those values hang on the gap, and on giving electrons and holes the same relaxation time.", "The undoped values hang on the gap, and the coefficient above all on the assumption that electrons and holes have the same relaxation time. At 600 K they hold only for a perfect crystal, since a real one's defects can outnumber so few carriers. At 300 K so few carriers cross the gap that they aren't given.", "The values without an axis are for grains of all orientations side by side. It can conduct under 5% as well along c as it does at best, so the coefficient there is of little use, and a few carriers of the other sign can set it.", "The highest power factor is sought among the dopings of 10¹⁷ to 10²¹ per cm³ that give the coefficient the carriers' own sign, and leave the Fermi level within 0.5 eV of the gap. At 300 and 600 K it is still rising at one of those limits. At 300 and 600 K its coefficient is under 100 μV/K in size, so the carriers' own conduction of heat would leave a poor thermoelectric."]}, "run_times": {"this_property": ["r²SCAN single point, 2 runs (9 atoms): 13 s (98 k-points) and 21 s (242 k-points) on 4 vCPUs (AMD EPYC).", "r²SCAN single point with band energies, 2 runs (9 atoms, 144 k-points): 22 s (bands at 25 k-points) and 40 s (bands at 102 k-points) on 4 vCPUs (AMD EPYC).", "r²SCAN+SOC single point with band energies, 5 runs (9 atoms, 144 k-points): from 13 s (bands at 5 k-points) to 53 s (bands at 74 k-points) on 16 vCPUs, summing to 2.8 min.", "Gaussian-process model of a hybrid's correction to the bands, 3 runs: 1 to 2 s each on 4 vCPUs (AMD EPYC), summing to 5 s.", "HSE06+SOC single point with band energies, 2 runs (9 atoms, 25 k-points, light settings): 7.9 min (bands at 12 k-points) and 9.8 min (bands at 18 k-points) on 16 vCPUs (Intel Xeon).", "r²SCAN+SOC single point with band energies, 4 runs (9 atoms, 144 k-points): from 43 s (bands at 83 k-points) to 63 s (bands at 82 k-points) on 16 vCPUs (Intel Xeon), summing to 3.6 min.", "BoltzTraP2, band interpolation and Boltzmann transport, 3 runs (9 atoms, 18 bands): from 31 s (239 irreducible k-points) to 95 s (467 irreducible k-points) on 4 vCPUs (Intel Xeon), summing to 3.2 min.", "Together these used 6.7 vCPU-hours."]}}